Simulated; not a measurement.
{"formula": "LaCuO3", "space_group": "P4/mbm", "property": "Bader charges", "method": {"name": "r²SCAN, with Bader's analysis of the density", "program": "our DFT code", "known_error": "In our tests on over 100 crystals, our DFT code's and VASP's mean charges of an element differed by 0.01 e in the median, and by about 0.3 e at most, in perchlorates, where our DFT code's match a calculation with all the electrons."}, "notes": ["A Bader charge is not an oxidation state: in a salt it's usually smaller, and in an alloy it also counts how the atoms share the space.", "Our own script averages the atoms' charges, and gives any maximum of the density on a bond between two like atoms of a non-metal or metalloid to those atoms.", "The remaining notes are on the crystal's structure and ground state.", "r²SCAN can choose the wrong magnetic order, or give one to a crystal that really has none."], "caution": "The crystal's structure or ground state is in some doubt; see the notes after the results.", "structure": {"cell": {"a": 5.417, "c": 3.891}, "sites": [["La", "2c", 0, 0.5, 0.5], ["Cu", "2a", 0, 0, 0], ["O", "2b", 0, 0, 0.5], ["O", "4g", 0.217, 0.717, 0]], "relaxed_in": "r²SCAN", "starting_structure": "a calculated one from the Alexandria database"}, "values": {"mean_charges_e": {"La": 2.18, "Cu": 1.41, "O": -1.2}, "mean_basin_volumes_Å3": {"La": 17.2, "Cu": 7.0, "O": 11.0}}, "ground_state": {"method": "r²SCAN", "program": "our DFT code", "energy_above_hull_meV_per_atom": 14, "magnetic_order": "antiferromagnetic"}, "notes_on_the_results": {"notes": ["The remaining notes are on the crystal's structure and ground state.", "The crystal lies 14 meV per atom above another structure of this formula, a measured one (COD 1551940) in space group R-3c.", "Without a U, the gap in r²SCAN of a compound with moments on an open d shell can be several times too narrow."]}, "run_times": {"this_property": ["Our DFT code, r²SCAN single point with Bader charges (20 atoms, 245 k-points, spin-polarised): 15 s on 16 vCPUs (AMD EPYC)."]}}